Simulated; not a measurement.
{"subject": "3C-SiC with Zn on 1.56% of the Si sites (7.6×10²⁰ cm⁻³)", "series": ["Dopants on 1.56% of the Si sites of 3C-SiC (7.6×10²⁰ cm⁻³)", "Zn on Si in 3C-SiC"], "host": {"name": "3C-SiC", "space_group": "F-43m", "conventional_vectors_ang": {"a": [4.357, 0.0, 0.0], "b": [0.0, 0.0, 4.357], "c": [0.0, -4.357, 0.0]}, "about": "Its lattice was relaxed beforehand in our DFT code, with r²SCAN.", "conduction_edge_at": "X", "valence_edge_at": "Γ"}, "cell": {"about": "One neutral dopant in a periodic cell with the undoped lattice, so the dopants form an ordered array, all of them substitutional, with no pairs, clusters or compensating defects. It doesn't show whether so much can be dissolved, or how much of it would be active in a real sample. In particular, one neutral dopant can't form a negative DX centre by taking another's electron.", "formula": "Si63C64Zn", "nearest_dopants_apart_ang": 12.3, "vectors_ang": [[0.0, 8.713, 8.713], [8.713, 0.0, 8.713], [8.713, 8.713, 0.0]]}, "structure": {"method": "r²SCAN in VASP 6.6.1 (our patched build), on a k-mesh of 3×3×3, through Γ, with our own optimiser. PBEsol first relaxed 6 starts with no symmetry in a cell of 64 atoms: the dopant on its site, with its neighbours moved out or in, with a bond broken in either of two ways, and shaken. r²SCAN then relaxed the lowest few there, each with the symmetry that it nearly had, and the best once more with no symmetry and a bond stretched. The lowest, and up to three others that might be lower at this concentration, were then relaxed in this cell. A form with less symmetry is taken only if it's lower by about 0.03 eV. In r²SCAN, a dopant whose valence differs from the replaced atom's began with a moment, and unless one is given lost it, or was lower without it. A hybrid's own relaxation, which wasn't run, might trap a carrier that this leaves free.", "site": "Si site, beside 4 C", "point_group": "-43m", "keeps_the_site's_symmetry": true, "dopant's_move_ang": 0.0, "bonds_ang": ["C 2.039", "C 2.039", "C 2.039", "C 2.039"], "moment_bohr_magnetons": 2.0, "the_replaced_atom's_bonds_ang": ["C 1.887", "C 1.887", "C 1.887", "C 1.887"], "atoms_near_the_dopant_ang": ["Zn 0.000 0.000 0.000", "C 1.177 -1.177 -1.177", "C 1.177 1.177 1.177", "C -1.177 -1.177 1.177", "C -1.177 1.177 -1.177", "Si 2.184 2.184 -0.001", "Si -2.184 -2.184 -0.001", "Si 2.184 -0.001 2.184", "Si 0.001 -2.184 2.184", "Si -2.184 -0.001 -2.184", "Si 0.001 2.184 -2.184", "Si -0.001 2.184 2.184", "Si -2.184 0.001 2.184", "Si -2.184 2.184 0.001", "Si -0.001 -2.184 -2.184", "Si 2.184 0.001 -2.184", "Si 2.184 -2.184 0.001", "C 3.269 1.090 -1.090", "C -1.090 -3.269 -1.090", "C 3.269 -1.090 1.090", "C 1.090 -3.269 1.090", "C -1.090 -1.090 -3.269", "C 1.090 1.090 -3.269", "C 1.090 -1.090 3.269", "C 1.090 3.269 -1.090", "C -3.269 -1.090 -1.090", "C -1.090 1.090 3.269", "C -1.090 3.269 1.090", "C -3.269 1.090 1.090"]}, "lattice_strain": {"method": "r²SCAN in VASP 6.6.1 (our patched build): the doped cell's stress, less the undoped cell's and corrected for the plane waves' cutoff and the forces left on its atoms, over the host's stiffness. This is the strain that would free the cell, to first order, averaged over the dopant's orientations. It includes the free carriers' own effect. The bands below are at the undoped lattice, and the gap's further change is the undoped host's under this strain, in r²SCAN.", "known_error": "Against measured lattices, for 17 dopants in Si, Ge, diamond, GaAs, GaSb and two oxides, the median error in the strain over the dopants' density was 0.25 Å³, or 9%, with every sign right, which passed our check. In those oxides, Nb's in SrTiO₃ was 1% too large, and Sn's in In₂O₃ 37% too small. It has no layered host.", "mean_linear_strain_percent": 0.117, "linear_strain_over_the_dopants'_density_ang3": 1.55, "gap's_further_change_eV": 0.002}, "bands": {"method": "Each method is a self-consistent run in VASP 6.6.1 (our patched build) on the structure above, with a Gaussian smearing of 0.08 eV and no spin–orbit coupling. Our own script unfolds its orbitals by projecting them on the host's Bloch states. A doped cell's band edge is where most of the weight of the host's edge state has gone, so the dopant's own states may lie in the gap beyond it. Where the dopant splits degenerate states, an edge or valley is the mean of those that fold onto one k-point of the cell. Changes are from the same cell with no dopant, and an edge's own shift is against the mean potential at the cores of the host's atoms beyond the dopant's neighbours. A share on an atom is that of the weight within all the atoms' spheres. Carriers count as free where over half of their orbital (or 35%, if that gives a whole number of them) lies on the host's few states nearest the edge, or nearly all on its nearest dozen, and the edge itself holds some. Two filled orbitals that share one such state evenly count as one. The plane waves reach 430 eV, with the PAW files C_GW, Si_GW and Zn_GW. Levels are from the doped cell's valence edge, and their ranges are over the k-points that were run. The dopant's own are the states with over a quarter of their weight on it, within the energies that were looked at. For these levels, an edge that isn't well defined is taken as the undoped cell's, aligned by the potential at the cores, or, in a cell with no free carriers or partly filled band, as its lowest empty level, if that is higher.", "known_error": "Which of a dopant's carriers are bound, and its own levels, weren't checked against measurements, and one dopant in a cell can't be a mixture of charge states. Mo on 6.25% of In₂O₃'s In sites has no free electrons here in HSE06, though measured Mo-doped films have 2 to 5×10²⁰ cm⁻³. In our tests on F in ZnO and Al in Si, a cutoff of 620 eV with finer grids moved the meta-GGAs' change of gap, Fermi level and mass by at most 1%. For Al in 54 atoms of Si, a finer k-mesh moved HSE06's by 3%, 1% and under 1%. The array's shape matters. For 147 dopants in two shapes of cell, scaled to one concentration, r²SCAN's change of gap differed by a median of 0.012 eV (28% of it), and for one in ten by over 0.04 eV, or more than its own size.", "r²SCAN, a meta-GGA": {"k_mesh": "6×6×6, through Γ", "spin": "It was started with a moment, and the array's moments are all parallel. An edge's level is the two spins' mean.", "outcome": "It gives no free carriers to the host's bands. The Fermi level lies in a partly filled band of the dopant's own making.", "moment_bohr_magnetons": {"cell": 2.0, "in_the_dopant's_sphere": 0.17, "in_its_neighbours'": 0.64}, "undoped_gap_eV": 1.72, "conduction_edge": {"shift_eV": 0.075, "weight_kept_percent": 98, "on_the_dopant_percent": 1.1, "minority_spin_over_majority_eV": 0.008}, "valence_edge": {"note": "It isn't well defined, since the dopant spreads its weight over levels that lie well apart.", "split_in_the_majority_spin_between": [{"shift_eV": -0.221, "weight_percent": 34}, {"shift_eV": 0.137, "weight_percent": 64}]}, "valence_band_at_the_level_that_one_hole_for_each_dopant_would_reach": {"slope_over_the_undoped_band's": 0.83, "at_each_pair_of_k_points": [0.84, 0.83, 0.83, 0.82], "with_only_the_seven_nearest_put_down_to_the_array": 0.85, "with_the_array's_own_slowing": 0.72, "weight_kept_percent": 63, "on_the_dopant_percent": 4.8, "mostly_in_its_shell": "p", "on_the_replaced_atom_when_undoped_percent": 0.4}, "impurity_bands_in_the_gap": [{"spin": "majority", "mean_eV": 0.06, "range_eV": [-0.01, 0.14], "filled_percent": 100, "on_the_dopant_percent": 9, "on_its_neighbours_percent": 25, "can_hold_electrons": 1}, {"spin": "minority", "mean_eV": 0.14, "range_eV": [-0.05, 0.58], "filled_percent": 92, "on_the_dopant_percent": 18, "on_its_neighbours_percent": 40, "can_hold_electrons": 1}, {"spin": "minority", "mean_eV": 0.49, "range_eV": [0.39, 0.58], "filled_percent": 4, "on_the_dopant_percent": 15, "on_its_neighbours_percent": 37, "can_hold_electrons": 2}], "energies_looked_at_eV": [-1.0, 5.3]}, "TASK, a meta-GGA made for band gaps": {"k_mesh": "6×6×6, through Γ", "spin": "It was started with a moment, and the array's moments are all parallel. An edge's level is the two spins' mean.", "outcome": "It gives no free carriers to the host's bands. The Fermi level lies in a partly filled band of the dopant's own making.", "moment_bohr_magnetons": {"cell": 2.0, "in_the_dopant's_sphere": 0.18, "in_its_neighbours'": 0.67}, "undoped_gap_eV": 1.99, "conduction_edge": {"shift_eV": 0.079, "weight_kept_percent": 98, "on_the_dopant_percent": 1.2, "minority_spin_over_majority_eV": 0.005}, "valence_edge": {"note": "It isn't well defined, since the dopant spreads its weight over levels that lie well apart.", "split_in_the_majority_spin_between": [{"shift_eV": -0.231, "weight_percent": 35}, {"shift_eV": 0.144, "weight_percent": 63}]}, "valence_band_at_the_level_that_one_hole_for_each_dopant_would_reach": {"slope_over_the_undoped_band's": 0.82, "at_each_pair_of_k_points": [0.83, 0.82, 0.83, 0.81], "with_only_the_seven_nearest_put_down_to_the_array": 0.84, "with_the_array's_own_slowing": 0.71, "weight_kept_percent": 61, "on_the_dopant_percent": 5.1, "mostly_in_its_shell": "p", "on_the_replaced_atom_when_undoped_percent": 0.4}, "impurity_bands_in_the_gap": [{"spin": "majority", "mean_eV": 0.07, "range_eV": [0.0, 0.14], "filled_percent": 100, "on_the_dopant_percent": 9, "on_its_neighbours_percent": 26, "can_hold_electrons": 1}, {"spin": "minority", "mean_eV": 0.13, "range_eV": [-0.07, 0.59], "filled_percent": 92, "on_the_dopant_percent": 17, "on_its_neighbours_percent": 40, "can_hold_electrons": 1}, {"spin": "minority", "mean_eV": 0.5, "range_eV": [0.39, 0.59], "filled_percent": 4, "on_the_dopant_percent": 15, "on_its_neighbours_percent": 36, "can_hold_electrons": 2}], "energies_looked_at_eV": [-1.1, 5.6]}, "LAK, a meta-GGA made for gaps and bonding": {"k_mesh": "6×6×6, through Γ", "spin": "It was started with a moment, and the array's moments are all parallel. An edge's level is the two spins' mean.", "outcome": "It gives no free carriers to the host's bands. The Fermi level lies in a partly filled band of the dopant's own making.", "moment_bohr_magnetons": {"cell": 2.0, "in_the_dopant's_sphere": 0.18, "in_its_neighbours'": 0.66}, "undoped_gap_eV": 2.134, "conduction_edge": {"shift_eV": 0.07, "weight_kept_percent": 98, "on_the_dopant_percent": 1.1, "minority_spin_over_majority_eV": 0.001}, "valence_edge": {"note": "It isn't well defined, since the dopant spreads its weight over levels that lie well apart.", "split_in_the_majority_spin_between": [{"shift_eV": -0.204, "weight_percent": 40}, {"shift_eV": 0.168, "weight_percent": 57}]}, "impurity_bands_in_the_gap": [{"spin": "majority", "mean_eV": 0.1, "range_eV": [0.03, 0.17], "filled_percent": 100, "on_the_dopant_percent": 10, "on_its_neighbours_percent": 28, "can_hold_electrons": 1}, {"spin": "minority", "mean_eV": 0.21, "range_eV": [0.04, 0.64], "filled_percent": 92, "on_the_dopant_percent": 19, "on_its_neighbours_percent": 42, "can_hold_electrons": 1}, {"spin": "minority", "mean_eV": 0.55, "range_eV": [0.46, 0.64], "filled_percent": 4, "on_the_dopant_percent": 16, "on_its_neighbours_percent": 38, "can_hold_electrons": 2}], "energies_looked_at_eV": [-1.3, 5.7]}, "no_result": {"HSE06": "It wasn't run in this cell."}, "agreement": "The methods agree on the number of free carriers."}, "run_times": ["PBEsol relaxation of a doped cell in VASP, 6 runs (64 atoms): 176 to 322 s each on 8 vCPUs (AMD EPYC, Intel Xeon).", "r²SCAN relaxation of a doped cell in VASP (64 atoms): 402 s on 16 vCPUs (Intel Xeon).", "r²SCAN relaxation of a doped cell in VASP, 2 runs (64 to 128 atoms): 1,525 to 1,843 s each on 32 vCPUs (AMD EPYC).", "r²SCAN stress of the doped cell in VASP (128 atoms): 2,603 s on 32 vCPUs (Intel Xeon).", "r²SCAN stress of the undoped cell in VASP (128 atoms): 2,043 s on 32 vCPUs (AMD EPYC).", "r²SCAN bands of the doped cell in VASP (128 atoms): 2,233 s on 32 vCPUs (AMD EPYC).", "r²SCAN bands of the undoped cell in VASP (128 atoms): 2,183 s on 32 vCPUs (AMD EPYC).", "TASK bands of the doped cell in VASP (128 atoms): 2,969 s on 32 vCPUs (Intel Xeon).", "TASK bands of the undoped cell in VASP (128 atoms): 1,496 s on 32 vCPUs (Intel Xeon).", "LAK bands of the doped cell in VASP (128 atoms): 2,281 s on 32 vCPUs (Intel Xeon).", "LAK bands of the undoped cell in VASP (128 atoms): 1,936 s on 32 vCPUs (AMD EPYC)."]}